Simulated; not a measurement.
{"formula": "Mn3Pd12Sn", "space_group": "P4/mmm", "property": "Bader charges", "method": {"name": "r²SCAN, with Bader's analysis of the density", "program": "our DFT code", "known_error": "In our tests on over 100 crystals, our DFT code's and VASP's mean charges of an element differed by 0.01 e in the median, and by about 0.3 e at most, in perchlorates, where our DFT code's match a calculation with all the electrons."}, "notes": ["A Bader charge is not an oxidation state: in a salt it's usually smaller, and in an alloy it also counts how the atoms share the space.", "Our own script averages the atoms' charges, and gives any maximum of the density on a bond between two like atoms of a non-metal or metalloid to those atoms.", "Electrons between the atoms, as in an electride, count as an atom's unless the density has a maximum there.", "The values leave out spin–orbit coupling.", "The remaining notes are on the crystal's structure and ground state.", "r²SCAN can give a metal moments that are too large, or that the real one lacks, and can choose the wrong order."], "values": {"mean_charges_e": {"Mn": 0.97, "Pd": -0.32, "Sn": 0.89}, "mean_basin_volumes_Å3": {"Mn": 10.9, "Pd": 16.2, "Sn": 15.2}}, "structure": {"cell": {"a": 3.933, "c": 15.67}, "sites": [["Mn", "1a", 0, 0, 0], ["Mn", "2g", 0, 0, 0.2467], ["Pd", "1c", 0.5, 0.5, 0], ["Pd", "1d", 0.5, 0.5, 0.5], ["Pd", "2h", 0.5, 0.5, 0.2466], ["Pd", "4i", 0, 0.5, 0.1231], ["Pd", "4i", 0, 0.5, 0.3705], ["Sn", "1b", 0, 0, 0.5]], "relaxed_in": "r²SCAN", "starting_structure": "a calculated one from the Alexandria database"}, "ground_state": {"method": "r²SCAN", "program": "our DFT code", "energy_above_hull_meV_per_atom": 10, "magnetic_order": "ferromagnetic"}, "run_times": {"this_property": ["Our DFT code, r²SCAN single point with Bader charges (16 atoms, 1,152 k-points, spin-polarised): 96 s on 16 vCPUs (AMD EPYC)."]}}